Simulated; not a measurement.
{"formula": "IrP2", "space_group": "P2_1/c", "property": "point defect", "of": {"defect": "Si on P's site", "site": ["P", "4e", 0.3422, 0.6183, 0.1298]}, "method": {"name": "r²SCAN supercell at one k-point, searched from several starting structures in PBEsol, corrected for its size, and set against HSE06's band edges", "program": "VASP 6.6.1, with our DFT code for the band edges and the permittivity, and pydefect 0.10.1 for the correction", "known_error": "Twenty-four acceptors' levels were 0.26 eV from measured ones on average, and mostly too deep; formation energies were 0.5 eV off for Schottky and Frenkel pairs, nearly all in halides, and a like calculation of neutral oxygen vacancies was 0.8 eV off."}, "notes": ["Charges from +1 to −1 were calculated, in a supercell of 72 atoms whose images lie 11.0 Å apart. There, at one mean-value k-point, away from Γ, VASP relaxed nine defect structures with PBEsol, and then, with r²SCAN, the best at each charge that the defect held. A relaxation stops, often at its first step in the second functional, once it is predicted to gain under 4 meV more in the first or 8 meV in the second, and that gain is counted. One that runs out of steps may have up to 50 meV left. The size correction (after Kumagai and Oba) uses a static permittivity of 20 to 22 by axis. Of two sites it is on the one that is lowest at a charge of −1, by 0.01 eV in PBEsol. Its other charges were started only there, and on another site its levels may differ.", "This method can miss carriers that trap themselves on low-spin Co in its oxides, so it may miss one on Ir here, and a shallow level may in truth be deep.", "Only the nearest neighbours are listed, so longer bonds may be left out."], "structure": {"cell": {"a": 5.771, "b": 5.806, "c": 5.87, "beta": 111.32}, "sites": [["Ir", "4e", 0.2278, 0.0011, 0.2085], ["P", "4e", 0.1654, 0.1235, 0.8119], ["P", "4e", 0.3422, 0.6183, 0.1298]], "relaxed_in": "r²SCAN", "starting_structure": "a calculated one from the Materials Project"}, "values": {"host_band_gap_eV": 1.17, "stable_charges": [0, -1], "transition_levels": [{"charges": "0/-1", "above_valence_band_eV": 0.02, "below_conduction_band_eV": 1.15, "kind": "shallow acceptor"}], "formation_energy_with_fermi_level_at_valence_band_top_eV": {"0": 1.15, "-1": 1.16}, "formation_energy_with_fermi_level_in_mid_gap_eV": 0.58, "growth_for_these_energies": {"favours_the_defect": "most", "chemical_potentials_from_elements_at_0_K_eV": {"Si": -0.23, "P": -0.55}, "in_equilibrium_with": ["solid Ir₃Si₅ from the Materials Project", "solid IrSi₃P₃ from our own calculations"]}}, "ground_state": {"method": "r²SCAN", "program": "our DFT code", "energy_above_hull_meV_per_atom": 0, "magnetic_order": "none"}, "notes_on_the_results": {"notes": ["Aligned by the mean electrostatic potential, HSE06's valence-band top lies 0.28 eV below r²SCAN's, and its conduction-band bottom 0.14 eV above r²SCAN's, whose gap is 0.75 eV with the supercell's settings. These values leave out spin–orbit coupling, which hardly changes the ground state's gap. Unless it is said below, a deep level stays put while those edges move, so its depth changes by that edge's shift.", "The level (0/−1) is shallow: no deeper state of its hole was found by a search that began in PBEsol, and a hydrogen-like model with a calculated band mass of 0.47 free-electron masses binds it by roughly 0.016 eV.", "At a charge of −1, it has 1 P at 2.26 Å and 3 Ir at 2.43 to 2.46 Å, where P had 1 P at 2.22 Å and 3 Ir at 2.41 Å.", "The remaining notes are on the crystal's structure and ground state.", "At its size, the gap in r²SCAN is typically 20 to 40% too narrow, by our tests, and can be under half the real one."]}, "run_times": {"this_property": ["Our DFT code, r²SCAN single point (12 atoms, 48 k-points): 7 s on 4 vCPUs (AMD EPYC).", "Our DFT code, HSE06 single point with band energies (12 atoms, 80 k-points, bands at 5 k-points): 1.7 min on 16 vCPUs (AMD EPYC).", "Our DFT code, r²SCAN single point with band energies (12 atoms, 96 k-points, bands at 4 k-points): 13 s on 4 vCPUs (AMD EPYC).", "Our DFT code, r²SCAN DFPT Γ-point phonons, permittivity and Born charges with their ground state (12 atoms, 80 k-points, further k-points of its own for the field's response): 34 s on 16 vCPUs (AMD EPYC).", "pydefect, finite-size charge corrections, 8 runs: 2 s each on 4 vCPUs (AMD EPYC), summing to 16 s.", "Its runs, timed or not, include those on the perfect crystal, and any on an element, but not those behind its hull of competing phases."]}}